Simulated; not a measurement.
{"formula": "CuSCN", "space_group": "P6_3mc", "property": "point defect", "of": {"defect": "N vacancy"}, "method": {"name": "r²SCAN supercell at one k-point, searched from several starting structures in PBEsol, corrected for its size, and set against HSE06's band edges", "program": "VASP 6.6.1, with our DFT code for the band edges and the permittivity, and pydefect 0.10.1 for the correction", "known_error": "Seven anion vacancies' levels were 0.6 eV from measured ones on average; formation energies were 0.5 eV off for Schottky and Frenkel pairs, nearly all in halides, and a like calculation of neutral oxygen vacancies was 0.8 eV off."}, "notes": ["Charges from +3 to −3 were calculated, in a supercell of 56 atoms whose images lie 10.0 Å apart. There, at one mean-value k-point, away from Γ, VASP relaxed twelve defect structures with PBEsol, and then, with r²SCAN, the best at each charge that the defect held. A relaxation stops, often at its first step in the second functional, once it is predicted to gain under 4 meV more in the first or 8 meV in the second, and that gain is counted. One that runs out of steps may have up to 50 meV left. The size correction (after Kumagai and Oba) uses a static permittivity of 4.8 to 6.4 by axis.", "Each charge's spin was chosen at a k-point that splits degenerate levels, and in PBEsol unless another came close there, so a higher one may be the true one.", "The remaining notes are on the crystal's structure and ground state.", "r²SCAN puts Cu's and Ag's filled d levels too high, so such a compound's gap is typically 0.6 to 1.1 eV too narrow, and can close."], "caution": "Some of these results are doubtful; see the notes after them.", "values": {"stable_charges": null, "transition_levels": null, "formation_energy_with_fermi_level_at_valence_band_top_eV": null, "formation_energy_with_fermi_level_in_mid_gap_eV": null}, "structure": {"cell": {"a": 3.789, "c": 10.915}, "sites": [["Cu", "2b", "1/3", "2/3", 0], ["C", "2b", "1/3", "2/3", 0.2793], ["N", "2b", "1/3", "2/3", 0.1726], ["S", "2b", "1/3", "2/3", 0.4315]], "relaxed_in": "r²SCAN", "starting_structure": "a calculated one from the Materials Project"}, "ground_state": {"method": "r²SCAN", "program": "our DFT code", "energy_above_hull_meV_per_atom": 286, "magnetic_order": "none"}, "notes_on_the_results": {"notes": ["The band edges are HSE06's, by our DFT code, 3.2 eV apart. Aligned by the mean electrostatic potential, HSE06's valence-band top lies 0.64 eV below r²SCAN's, and its conduction-band bottom 0.36 eV above r²SCAN's, whose gap is 2.20 eV with the supercell's settings. Unless it is said below, a deep level stays put while those edges move, so its depth changes by that edge's shift.", "The defect's levels aren't settled, since at a charge of −3 the whole cell rearranged. Started from the same rearrangement, the perfect supercell gains nothing that matters in PBEsol, so the rearrangement is the defect's own, and reaches too far for this cell.", "The study goes on without counting those runs of the defect, so none of the numbers below is settled. That leaves no calculated state at a charge of −3, though one there may be stable. It may lie far lower, so any formation energy below may be far too high, and any charge beyond those that were calculated is a guess. As the Fermi level rises through the gap, the defect's charge goes from 0 to −1. (0/−1) lies 1.87 eV above the valence-band top and 1.33 eV below the conduction-band bottom.", "At a charge of 0, with one unpaired electron and 68% of the atoms' spin on one C, its nearest C (at first 1.16 Å away) moves about 0.7 Å inwards. At a charge of −1, with two unpaired electrons and 69% of the atoms' spin on one C, its nearest C (at first 1.16 Å away) moves about 0.55 Å inwards.", "Formation energy, not settled: 2.85 eV with the Fermi level in mid-gap (2.85 eV at the valence-band top and 1.52 eV at the conduction-band bottom), with a chemical potential, counted from the element at 0 K, of 0.00 eV for N. By these energies the crystal can't form from N₂ at 1000 K and 1 bar (−1.03 eV for N), so, of the growths that its competing phases allow, the one that needs the least of that gas is taken, whether or not it is the best. These energies put the crystal 282 meV per atom above its competing phases of other formulas, so it is taken as level with them, which narrows the chemical potentials' range or fixes them.", "At a charge of −1 the defect can capture a hole from the valence-band top, which frees 1.87 eV. Its luminescence isn't settled, since its levels aren't, so these numbers are only for information. The atoms then move, by 9.2 amu^½ Å in mass-weighted distance, and give 0.21 eV to phonons, so the emission peaks at 1.65 eV. Of that relaxation, 0.06 eV is the correction for the cell's size, mostly for the ions' polarisation beyond it. The motion and its forces are only those within the cell. By the forces that set off that motion, the phonons' mean energy is 59 meV, and so the Huang–Rhys factor is 3.7. That makes the band 0.26 eV wide at half its height in the cold, and 0.29 eV at 300 K. The two states' parabolas cross 3.2 eV up, which is the classical barrier to capture without light. Any error in HSE06's gap passes into these energies.", "At a charge of −3 at least one starting structure didn't settle, or rearranged the whole cell, and is left out.", "These further numbers aren't settled. A state at a charge of −3 isn't counted, since the whole cell rearranged. If it is counted, then by r²SCAN's own states, at +2, +1, 0, −1, −2 and −3, (−1/−3) lies 0.69 eV below the conduction-band bottom."]}, "run_times": {"this_property": ["Our DFT code, r²SCAN single point (8 atoms, 108 k-points): 6 s on 4 vCPUs (Intel Xeon 6975P-C).", "Our DFT code, HSE06 single point with band energies (8 atoms, 108 k-points, bands at 2 k-points): 28 s on 16 vCPUs (AMD EPYC).", "Our DFT code, r²SCAN single point with band energies (8 atoms, 192 k-points, bands at 4 k-points): 6 s on 4 vCPUs (Intel Xeon 6975P-C).", "Our DFT code, r²SCAN DFPT Γ-point phonons, permittivity and Born charges with their ground state (8 atoms, 147 k-points, further k-points of its own for the field's response): 1.9 min on 4 vCPUs (Intel Xeon Platinum 8259CL).", "pydefect, finite-size charge corrections, 15 runs: 2 to 3 s each on 4 vCPUs, summing to 31 s.", "Its runs, timed or not, include those on the perfect crystal, and any on an element, but not those behind its hull of competing phases."]}}